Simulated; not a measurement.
{"formula": "KAg2PtF8", "space_group": "P-1", "property": "effective masses", "method": {"name": "r²SCAN without spin–orbit coupling or phonons, as the bare bands' conductivity masses, averaged over each edge's carriers at 300 K", "program": "The DFT code and BoltzTraP2 26.3.1"}, "notes": ["A carrier's mass is the harmonic mean over directions.", "The distance to the next band is the least at one k-point, among the states within 0.1 eV of the edge.", "The moments are held in their order, which a real crystal may have lost at 300 K. Another order, even of nearly the same energy, can halve or double a heavy mass.", "Values are capped at 50 mₑ. A heavier mass is only rough, and the interpolation's noise can make it far too light.", "The remaining notes are on the crystal's structure and ground state.", "r²SCAN can choose the wrong magnetic order, or give one to a crystal that really has none."], "caution": "Some of these results are doubtful; see the notes after them.", "values": {"electron_mass_mₑ": "over 50", "electron_masses_by_direction_mₑ": {"at 11° from [101]": 47, "at 31° from the normal to the bc plane": "over 50", "at 14° from b": "over 50"}, "electron_density_of_states_mass_mₑ": 20, "effective_density_of_conduction_states_at_300_K_per_cm3": 2.2e+21, "distance_to_the_next_conduction_band_of_its_spin_eV": 1.71, "hole_mass_mₑ": 8.3, "hole_masses_by_direction_mₑ": {"at 17° from the normal to the ab plane": 4.5, "at 19° from the normal to the ac plane": 9.3, "at 12° from a": 32}, "hole_density_of_states_mass_mₑ": 8.2, "effective_density_of_valence_states_at_300_K_per_cm3": 5.9e+20, "distance_to_the_next_valence_band_of_its_spin_eV": 0.11}, "structure": {"cell": {"a": 4.543, "b": 5.329, "c": 7.416, "alpha": 91.38, "beta": 90.78, "gamma": 97.2}, "sites": [["K", "1a", 0, 0, 0], ["Ag", "2i", 0.479, 0.4975, 0.7574], ["Pt", "1b", 0, 0, 0.5], ["F", "2i", 0.1021, 0.7718, 0.308], ["F", "2i", 0.1175, 0.7827, 0.6884], ["F", "2i", 0.3705, 0.2307, 0.501], ["F", "2i", 0.5186, 0.269, -0.0025]], "relaxed_in": "r²SCAN", "starting_structure": "a calculated one from the Alexandria database"}, "ground_state": {"method": "r²SCAN", "program": "dft", "energy_above_hull_meV_per_atom": 54, "magnetic_order": "antiferromagnetic"}, "notes_on_the_results": {"notes": ["Electrons: 47.0 mₑ at 11° from [101], 110 at 31° from the normal to the bc plane and 180 at 14° from b, with a harmonic mean of 84. Their density-of-states mass, with all bands and valleys, is 19.7 mₑ. At the edge's own wavevector, the next band of its spin lies 2.09 eV higher. Among the states within 0.1 eV of the edge, that vertical distance falls to about 1.71 eV.", "The gap of these bands, 0.56 eV, is well under HSE06's, 1.32, so their edges may be other states than the real ones, or have other shapes.", "The magnetic cell is twice as large as the crystal's primitive cell. That folds the bands, so the next band can be the same one, brought from another wavevector.", "The remaining notes are on the crystal's structure and ground state.", "Where a spin is spread over several atoms, as here, the gap in r²SCAN was typically about half of HSE06's in our tests."], "on_the_method": {"known_error": "We have no test on magnets or on bands as narrow as its electrons' and holes', whose masses depend strongly on the functional, and whose real carriers often hop as small polarons."}}, "run_times": {"this_property": ["r²SCAN single point with band energies, 4 runs (24 atoms, 120 k-points, spin-polarised): from 28 s (bands at 82 k-points) to 3.6 min (bands at 320 k-points) on 16 vCPUs, summing to 8.0 min.", "BoltzTraP2, band interpolation and Boltzmann transport (24 atoms, 10 bands, 343 irreducible k-points): 5 s on 4 vCPUs (AMD EPYC).", "Together these used 2.1 vCPU-hours."]}}